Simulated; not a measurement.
{"material": "In₂Se₃-tet on GaS", "family": "stacked monolayers of unlike semiconductors", "design": {"first": "GaS", "second": "In2Se3-tet"}, "what": "The band offsets of one monolayer on another. The barrier for an electron is the second sheet's conduction edge less the first's, and for a hole the first's valence edge less the second's. Where a sheet's two faces are of different elements, the one named last faces the other sheet. A polar sheet's free structure may be given either way up. No sheet's stability was tested. Structures are Cartesian, in Å.", "method": "Each free sheet is relaxed in r²SCAN+rVV10 within its structure type, after a rough relaxation in PBEsol. Its band edges against the vacuum are HSE06's, with r²SCAN's shift by spin–orbit coupling. A slightly strained common cell, relaxed in r²SCAN+rVV10, adds the dipole that joining makes. It stands for a twisted or incommensurate stack, on which the spacing and binding depend. The sheets' mixing of states and screening of each other are left out, as are excitons, and an alloy is one ordered cell. All is in VASP, without spin polarisation.", "check_against_measurements": {"summary": "No barrier for electrons was scored against a measurement in this family. Five between dichalcogenides of Mo, W or Pt were missed by 0.07 eV on average (Baranowski 2017, Li 2021, Catanzaro 2023, Zhao 2024, Zhang 2025). The one that was found for another sheet, from MoS₂ into BN, is converted from two measurements for holes that disagree (Xing 2020, Huberich 2026), and the calculation is 1.3 eV under their mean. The barrier for holes failed its check, mostly through doubtful measurements that it missed by up to 2.8 eV, as from WSe₂ into SnS₂ (Zribi 2019). It was 0.4 to 0.5 eV too small into BN from three dichalcogenides (Ulstrup 2019, Sushko 2020, Magorrian 2022), and 0.4 too large from MoSe₂ into PbI₂ (Xiao 2020). From WS₂ into GaS it is 0.97 eV, against 0.58 for stoichiometric GaS and 0.92 for a sulphur-poor film (Lu 2021). The least change below is a guess from those misses. No binding energy was checked.", "properties": {"barrier for electrons": {"bar": "unchecked", "least_change_taken_as_resolved": "0.6 eV"}}, "failed": {"barrier for holes": "an error in a change of 1.12 eV, against a bar of 0.35 and 1.07 for predicting no change, mostly through three doubtful measurements among nine"}}, "caution": "Some of these results are doubtful; see the notes after them.", "first": {"name": "GaS", "formula": "GaS", "structure_type": "like GaSe, with pairs of bonded cations", "edges_against_the_facing_vacuum_eV": {"r2SCAN": {"valence": -6.477, "conduction": -3.628}, "HSE06": {"valence": -6.811, "conduction": -3.51}, "HSE06_with_spin_orbit_shift": {"valence": -6.807, "conduction": -3.509}}, "edges_in_this_cell's_zone": ["0.34 Å⁻¹ from Γ", "M"], "gap_eV": 3.297, "least_direct_gap_eV": 3.82, "vacuum_rise_from_far_to_facing_side_eV": 0.0, "before_relaxing": {"symbols": ["S", "Ga", "Ga", "S"], "cell": [[3.4958, 0.0, 0.0], [-1.7479, 3.027452, 0.0], [0.0, 0.0, 18.517846]], "positions": [[0.0, 2.018301, 7.0], [0.0, 0.0, 8.038923], [0.0, 0.0, 10.478923], [0.0, 2.018301, 11.517846]]}, "relaxed": {"symbols": ["S", "Ga", "Ga", "S"], "cell": [[3.574396, 0.0, 0.0], [-1.787198, 3.095518, 0.0], [0.0, 0.0, 18.595889]], "positions": [[-0.0, 2.063679, 7.0], [-0.0, 0.0, 8.078039], [-0.0, 0.0, 10.51785], [-0.0, 2.063679, 11.595889]]}}, "second": {"name": "In2Se3-tet", "formula": "In2Se3", "structure_type": "the polar α form, whose octahedral In is nearer the other sheet for oct, and whose tetrahedral In for tet", "edges_against_the_facing_vacuum_eV": {"r2SCAN": {"valence": -5.31, "conduction": -4.104}, "HSE06": {"valence": -5.556, "conduction": -3.999}, "HSE06_with_spin_orbit_shift": {"valence": -5.501, "conduction": -3.997}}, "edges_in_this_cell's_zone": ["Γ", "Γ"], "gap_eV": 1.504, "least_direct_gap_eV": 1.504, "vacuum_rise_from_far_to_facing_side_eV": -1.433, "before_relaxing": {"symbols": ["Se", "In", "Se", "In", "Se"], "cell": [[4.0348, 0.0, 0.0], [-2.0174, 3.494239, 0.0], [0.0, 0.0, 20.217328]], "positions": [[0.0, 0.0, 7.0], [0.0, 2.329493, 8.199109], [0.0, 2.329493, 10.819109], [2.0174, 1.164746, 12.018218], [0.0, 0.0, 13.217328]]}, "relaxed": {"symbols": ["Se", "In", "Se", "In", "Se"], "cell": [[4.032916, 0.0, 0.0], [-2.016458, 3.492607, 0.0], [0.0, 0.0, 20.744168]], "positions": [[0.0, 0.0, 7.0], [-0.0, 2.328405, 8.237844], [-0.0, 2.328405, 10.748834], [2.016458, 1.164202, 12.42927], [0.0, 0.0, 13.744168]]}}, "alignment": "type I, with both carriers lowest in In₂Se₃-tet", "barriers_from_first_into_second_eV": {"electron": -0.46, "hole": -1.333}, "stack": {"principal_strains": [[-0.0114, -0.0114], [0.0118, 0.0118]], "spacing_A": 3.544, "rigid_binding_meV_per_A2": 11.93, "rise_of_second_sheet_by_the_dipole_eV": 0.028, "before_relaxing": {"symbols": ["S", "Ga", "Ga", "S", "S", "Ga", "Ga", "S", "S", "Ga", "Ga", "S", "S", "Ga", "Ga", "S", "Se", "In", "Se", "In", "Se", "Se", "In", "Se", "In", "Se", "Se", "In", "Se", "In", "Se"], "cell": [[7.067477, 0.0, 0.0], [-3.533738, 6.120614, 0.0], [0.0, 0.0, 28.679057]], "positions": [[0.0, 2.040205, 7.0], [0.0, 0.0, 8.078039], [0.0, 0.0, 10.51785], [0.0, 2.040205, 11.595889], [-1.766869, 5.100512, 7.0], [-1.766869, 3.060307, 8.078039], [-1.766869, 3.060307, 10.51785], [-1.766869, 5.100512, 11.595889], [3.533739, 2.040205, 7.0], [3.533738, 0.0, 8.078039], [3.533738, 0.0, 10.51785], [3.533739, 2.040205, 11.595889], [1.76687, 5.100512, 7.0], [1.766869, 3.060307, 8.078039], [1.766869, 3.060307, 10.51785], [1.76687, 5.100512, 11.595889], [0.31, 4.25041, 14.934889], [1.487913, 2.210205, 16.172733], [1.487913, 2.210205, 18.683723], [-0.867913, 2.210205, 20.364159], [0.31, 4.25041, 21.679057], [3.843739, 2.210205, 14.934889], [5.021651, 0.17, 16.172733], [5.021651, 0.17, 18.683723], [2.665825, 0.17, 20.364159], [3.843739, 2.210205, 21.679057], [0.31, 0.17, 14.934889], [-2.045825, 4.250409, 16.172733], [-2.045825, 4.250409, 18.683723], [2.665826, 4.25041, 20.364159], [0.31, 0.17, 21.679057]]}, "relaxed": {"symbols": ["S", "Ga", "Ga", "S", "S", "Ga", "Ga", "S", "S", "Ga", "Ga", "S", "S", "Ga", "Ga", "S", "Se", "In", "Se", "In", "Se", "Se", "In", "Se", "In", "Se", "Se", "In", "Se", "In", "Se"], "cell": [[7.067477, 0.0, 0.0], [-3.533738, 6.120614, 0.0], [0.0, 0.0, 28.882421]], "positions": [[-0.000107, 2.039916, 7.000019], [0.000436, 0.000273, 8.095637], [0.000934, 0.000577, 10.536085], [-0.000599, 2.041184, 11.635453], [-1.767201, 5.100543, 7.0], [-1.766117, 3.060725, 8.09465], [-1.76461, 3.061569, 10.532625], [-1.766361, 5.099233, 11.635383], [3.533511, 2.040103, 7.001941], [3.533772, -0.001477, 8.0945], [3.533752, -0.003814, 10.532067], [3.530816, 2.038627, 11.615575], [1.767527, 5.100938, 7.000085], [1.765573, 3.061207, 8.094427], [1.763463, 3.062329, 10.532095], [1.770386, 5.102722, 11.634508], [0.306723, 4.249672, 15.168921], [1.485318, 2.211818, 16.390573], [1.486797, 2.210235, 18.910108], [-0.867283, 2.210215, 20.586521], [0.309938, 4.249298, 21.882191], [3.846658, 2.21246, 15.186808], [5.024462, 0.166924, 16.389273], [5.021552, 0.169468, 18.908052], [2.666579, 0.16862, 20.586334], [3.843465, 2.209784, 21.88084], [0.309621, 0.169167, 15.168249], [-2.046034, 4.253012, 16.392843], [-2.045287, 4.251983, 18.911657], [2.666223, 4.249776, 20.586438], [0.309743, 0.170085, 21.882421]]}}, "notes_on_the_results": {"warnings": ["One barrier is too near zero for this method to settle the type of alignment."]}, "run_times": ["r²SCAN+rVV10 relaxation of a free sheet in VASP, on 9×9 k-points (4 atoms): 364 s on 16 vCPUs (AMD EPYC).", "r²SCAN and HSE06 bands of a free sheet in VASP, on 18×18 k-points (4 atoms): 616 s on 16 vCPUs (AMD EPYC).", "r²SCAN bands of a free sheet with spin–orbit coupling in VASP, on 36×36 k-points (4 atoms): 1,015 s on 16 vCPUs (AMD EPYC).", "r²SCAN+rVV10 relaxation of a free sheet in VASP, on 8×8 k-points (5 atoms): 721 s on 16 vCPUs (AMD EPYC).", "r²SCAN and HSE06 bands of a free sheet in VASP, on 12×12 k-points (5 atoms): 525 s on 16 vCPUs (Intel Xeon).", "r²SCAN bands of a free sheet with spin–orbit coupling in VASP, on 24×24 k-points (5 atoms): 746 s on 16 vCPUs (AMD EPYC).", "r²SCAN+rVV10 search for the stack's spacing in VASP, on 3×3 k-points (31 atoms): 1,169 s on 16 vCPUs (AMD EPYC).", "r²SCAN+rVV10 relaxation of the stack in VASP, on 3×3 k-points (31 atoms): 788 s on 16 vCPUs (AMD EPYC).", "r²SCAN+rVV10 energy and dipole of the stack in VASP, on 3×3 k-points (31 atoms): 420 s on 16 vCPUs (AMD EPYC).", "r²SCAN+rVV10 energy and dipole of the stack's lower sheet in VASP, on 3×3 k-points (16 atoms): 624 s on 16 vCPUs (Intel Xeon).", "r²SCAN+rVV10 energy and dipole of the stack's upper sheet in VASP, on 3×3 k-points (15 atoms): 194 s on 16 vCPUs (AMD EPYC)."]}